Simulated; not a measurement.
{"series": "Ions by the loss of O from TaO(OH)ₙ, in the gas", "what_changes": "the number of OH ligands, n", "about": "These values are gathered from the members' own records, and the series may have further members that aren't given here. A pair of members is compared in the methods that have both. The methods disagree on it if two put it in opposite orders, each by more than any stated margin, and it's otherwise too close to tell if one is within that margin. Signs are counted likewise. A percentage is null where the mean size is within the margin. Agreement between methods doesn't show that they're right.", "quantities": [{"quantity": "the threshold at 0 K of dissociative attachment, with the electron on what is lost, in eV", "methods_and_checks": ["A threshold is the least energy that an electron has to bring for the parts at rest, with no barrier or resonance calculated, and a negative one means that the step gives out energy. Single points in PySCF, in a triple-zeta basis with diffuse functions (quadruple zeta for CCSD(T)), on ωB97X-D3(BJ) structures, with a shared spin–orbit shift and, unless the value is vertical, zero-point energy. A member may never have been made. Each ion has the lowest form that any start reached. Other isomers weren't searched for, and may lie lower. Thresholds of attachment aren't checked against measurements."], "members": [{"member": "e⁻ + TaO → Ta + O⁻", "note": "ωB97M-V is 0.38 eV from CCSD(T) for this value, so the main value is unsure. The spin–orbit shift, which is only rough for a transition metal's ions, is 0.18 eV for this value. Its own record has more doubts.", "ωB97M-V": 6.21, "PBE0-D3(BJ)": 6.39, "r²SCAN-D4": 6.66, "B2GP-PLYP-D3(BJ)": 6.68, "CCSD(T)": 6.59}, {"member": "e⁻ + TaO(OH) → Ta(OH) + O⁻", "note": "In ωB97M-V, TaO(OH) is a mixture of spins (⟨S²⟩ is 0.28, against 0.00 for a pure singlet), and no energy is corrected for that. In the reference determinant of CCSD(T), Ta(OH) is a mixture of spins (⟨S²⟩ is 2.20, against 2.00 for a pure triplet), which makes CCSD(T) and B2GP-PLYP-D3(BJ) less sure.", "ωB97M-V": 6.52, "PBE0-D3(BJ)": 6.73, "r²SCAN-D4": 7.05, "B2GP-PLYP-D3(BJ)": 6.94, "CCSD(T)": 6.78}, {"member": "e⁻ + TaO(OH)2 → Ta(OH)2 + O⁻", "note": "The methods disagree on the spin of Ta(OH)2: the quartet is lower in PBE0-D3(BJ), by up to 0.06 eV. The relaxed Ta(OH)2 is taken as the doublet in every method. In the reference determinant of B2GP-PLYP-D3(BJ), Ta(OH)2 is a mixture of spins (⟨S²⟩ is 1.27, against 0.75 for a pure doublet), which makes B2GP-PLYP-D3(BJ) less sure.", "ωB97M-V": 6.17, "PBE0-D3(BJ)": 6.44, "r²SCAN-D4": 6.58, "B2GP-PLYP-D3(BJ)": 6.6, "CCSD(T)": 6.43}, {"member": "e⁻ + TaO(OH)3 → Ta(OH)3 + O⁻", "ωB97M-V": 6.44, "PBE0-D3(BJ)": 6.66, "r²SCAN-D4": 6.88, "B2GP-PLYP-D3(BJ)": 6.79, "CCSD(T)": 6.65}], "agreement": {"margin": 0.05, "all methods": {"on_each_member's_sign": {"agree": 4, "disagree": 0}, "on_each_pair's_order": {"agree": 5, "disagree": 0, "too_close_to_tell": 1}}, "PBE0-D3(BJ) against ωB97M-V": {"on_each_member's_sign": {"agree": 4, "disagree": 0}, "on_each_pair's_order": {"agree": 5, "disagree": 0, "too_close_to_tell": 1}, "mean_difference": 0.22, "mean_absolute_difference_as_percent_of_the_mean_size": 3.5, "mean_absolute_difference_in_changes_between_members_as_percent_of_their_mean_size": 21.9}, "r²SCAN-D4 against ωB97M-V": {"on_each_member's_sign": {"agree": 4, "disagree": 0}, "on_each_pair's_order": {"agree": 5, "disagree": 0, "too_close_to_tell": 1}, "mean_difference": 0.458, "mean_absolute_difference_as_percent_of_the_mean_size": 7.2, "mean_absolute_difference_in_changes_between_members_as_percent_of_their_mean_size": 28.9}, "B2GP-PLYP-D3(BJ) against ωB97M-V": {"on_each_member's_sign": {"agree": 4, "disagree": 0}, "on_each_pair's_order": {"agree": 5, "disagree": 0, "too_close_to_tell": 1}, "mean_difference": 0.417, "mean_absolute_difference_as_percent_of_the_mean_size": 6.6, "mean_absolute_difference_in_changes_between_members_as_percent_of_their_mean_size": 28.9}, "CCSD(T) against ωB97M-V": {"on_each_member's_sign": {"agree": 4, "disagree": 0}, "on_each_pair's_order": {"agree": 5, "disagree": 0, "too_close_to_tell": 1}, "mean_difference": 0.278, "mean_absolute_difference_as_percent_of_the_mean_size": 4.4, "mean_absolute_difference_in_changes_between_members_as_percent_of_their_mean_size": 39.8}}}, {"quantity": "the threshold at 0 K of dissociative ionisation, in eV", "methods_and_checks": ["A threshold is the least energy that an electron has to bring for the parts at rest, with no barrier or resonance calculated, and a negative one means that the step gives out energy. Single points in PySCF, in a triple-zeta basis with diffuse functions (quadruple zeta for CCSD(T)), on ωB97X-D3(BJ) structures, with a shared spin–orbit shift and, unless the value is vertical, zero-point energy. A member may never have been made. Each ion has the lowest form that any start reached. Other isomers weren't searched for, and may lie lower. The check that follows covers only the members that are marked as within it. On 16 measured thresholds of dissociative ionisation (of halomethanes, three hydrides and three carbonyls), ωB97M-V is off by a mean of 0.25 eV (2.1%), which passes the limit of 3% that was set beforehand, as do its trends."], "members": [{"member": "e⁻ + TaO → Ta⁺ + O + 2 e⁻", "note": "CCSD(T) is unsure, since its triples move it by 0.81 eV for this value. One determinant may give only part of the spin–orbit lowering of the free Ta⁺, so thresholds that produce it may be too high.", "ωB97M-V": 15.39, "PBE0-D3(BJ)": 15.16, "r²SCAN-D4": 15.4, "B2GP-PLYP-D3(BJ)": 15.67, "CCSD(T)": 15.62}, {"member": "e⁻ + TaO(OH) → Ta(OH)⁺ + O + 2 e⁻", "note": "CCSD(T) is unsure, since its triples move it by 0.66 eV for this value. In ωB97M-V, TaO(OH) is a mixture of spins (⟨S²⟩ is 0.28, against 0.00 for a pure singlet), and no energy is corrected for that. Its own record has more doubts.", "ωB97M-V": 14.94, "PBE0-D3(BJ)": 14.76, "r²SCAN-D4": 15.08, "B2GP-PLYP-D3(BJ)": 15.1, "CCSD(T)": 15.13}, {"member": "e⁻ + TaO(OH)2 → Ta(OH)2⁺ + O + 2 e⁻", "note": "The singlet of Ta(OH)2⁺ lies too close to its triplet to be sure of its spin.", "ωB97M-V": 14.73, "PBE0-D3(BJ)": 14.66, "r²SCAN-D4": 14.94, "B2GP-PLYP-D3(BJ)": 14.91, "CCSD(T)": 14.9}, {"member": "e⁻ + TaO(OH)3 → Ta(OH)3⁺ + O + 2 e⁻", "ωB97M-V": 14.25, "PBE0-D3(BJ)": 14.19, "r²SCAN-D4": 14.44, "B2GP-PLYP-D3(BJ)": 14.42, "CCSD(T)": 14.4}], "agreement": {"margin": 0.05, "all methods": {"on_each_member's_sign": {"agree": 4, "disagree": 0}, "on_each_pair's_order": {"agree": 6, "disagree": 0}}, "PBE0-D3(BJ) against ωB97M-V": {"on_each_member's_sign": {"agree": 4, "disagree": 0}, "on_each_pair's_order": {"agree": 6, "disagree": 0}, "mean_difference": -0.135, "mean_absolute_difference_as_percent_of_the_mean_size": 0.9, "mean_absolute_difference_in_changes_between_members_as_percent_of_their_mean_size": 17.1}, "r²SCAN-D4 against ωB97M-V": {"on_each_member's_sign": {"agree": 4, "disagree": 0}, "on_each_pair's_order": {"agree": 6, "disagree": 0}, "mean_difference": 0.137, "mean_absolute_difference_as_percent_of_the_mean_size": 0.9, "mean_absolute_difference_in_changes_between_members_as_percent_of_their_mean_size": 17.9}, "B2GP-PLYP-D3(BJ) against ωB97M-V": {"on_each_member's_sign": {"agree": 4, "disagree": 0}, "on_each_pair's_order": {"agree": 6, "disagree": 0}, "mean_difference": 0.197, "mean_absolute_difference_as_percent_of_the_mean_size": 1.3, "mean_absolute_difference_in_changes_between_members_as_percent_of_their_mean_size": 10.2}, "CCSD(T) against ωB97M-V": {"on_each_member's_sign": {"agree": 4, "disagree": 0}, "on_each_pair's_order": {"agree": 6, "disagree": 0}, "mean_difference": 0.185, "mean_absolute_difference_as_percent_of_the_mean_size": 1.2, "mean_absolute_difference_in_changes_between_members_as_percent_of_their_mean_size": 7.2}}}, {"quantity": "the threshold at 0 K of dissociative attachment, with the electron on what remains, in eV", "methods_and_checks": ["A threshold is the least energy that an electron has to bring for the parts at rest, with no barrier or resonance calculated, and a negative one means that the step gives out energy. Single points in PySCF, in a triple-zeta basis with diffuse functions (quadruple zeta for CCSD(T)), on ωB97X-D3(BJ) structures, with a shared spin–orbit shift and, unless the value is vertical, zero-point energy. A member may never have been made. Each ion has the lowest form that any start reached. Other isomers weren't searched for, and may lie lower. Thresholds of attachment aren't checked against measurements."], "members": [{"member": "e⁻ + TaO → Ta⁻ + O", "note": "The spin–orbit shift, which is only rough for a transition metal's ions, is 0.13 eV for this value. One determinant may give only part of the spin–orbit lowering of the free Ta⁻, so thresholds that produce it may be too high.", "ωB97M-V": 7.9, "PBE0-D3(BJ)": 7.62, "r²SCAN-D4": 7.93, "B2GP-PLYP-D3(BJ)": 8.26, "CCSD(T)": 8.01}, {"member": "e⁻ + TaO(OH) → Ta(OH)⁻ + O", "note": "In ωB97M-V, TaO(OH) is a mixture of spins (⟨S²⟩ is 0.28, against 0.00 for a pure singlet), and no energy is corrected for that.", "ωB97M-V": 7.56, "PBE0-D3(BJ)": 7.51, "r²SCAN-D4": 7.84, "B2GP-PLYP-D3(BJ)": 7.88, "CCSD(T)": 7.69}, {"member": "e⁻ + TaO(OH)2 → Ta(OH)2⁻ + O", "note": "In the reference determinant of B2GP-PLYP-D3(BJ), Ta(OH)2⁻ is a mixture of spins (⟨S²⟩ is 2.22, against 2.00 for a pure triplet), which makes B2GP-PLYP-D3(BJ) less sure.", "ωB97M-V": 7.27, "PBE0-D3(BJ)": 7.37, "r²SCAN-D4": 7.79, "B2GP-PLYP-D3(BJ)": 7.59, "CCSD(T)": 7.34}, {"member": "e⁻ + TaO(OH)3 → Ta(OH)3⁻ + O", "note": "In the reference determinant of B2GP-PLYP-D3(BJ), Ta(OH)3⁻ is a mixture of spins (⟨S²⟩ is 0.93, against 0.75 for a pure doublet), which makes B2GP-PLYP-D3(BJ) less sure.", "ωB97M-V": 8.02, "PBE0-D3(BJ)": 7.99, "r²SCAN-D4": 8.3, "B2GP-PLYP-D3(BJ)": 8.27, "CCSD(T)": 8.02}], "agreement": {"margin": 0.05, "all methods": {"on_each_member's_sign": {"agree": 4, "disagree": 0}, "on_each_pair's_order": {"agree": 4, "disagree": 0, "too_close_to_tell": 2}}, "PBE0-D3(BJ) against ωB97M-V": {"on_each_member's_sign": {"agree": 4, "disagree": 0}, "on_each_pair's_order": {"agree": 6, "disagree": 0}, "mean_difference": -0.065, "mean_absolute_difference_as_percent_of_the_mean_size": 1.5, "mean_absolute_difference_in_changes_between_members_as_percent_of_their_mean_size": 44.8}, "r²SCAN-D4 against ωB97M-V": {"on_each_member's_sign": {"agree": 4, "disagree": 0}, "on_each_pair's_order": {"agree": 5, "disagree": 0, "too_close_to_tell": 1}, "mean_difference": 0.278, "mean_absolute_difference_as_percent_of_the_mean_size": 3.6, "mean_absolute_difference_in_changes_between_members_as_percent_of_their_mean_size": 56.8}, "B2GP-PLYP-D3(BJ) against ωB97M-V": {"on_each_member's_sign": {"agree": 4, "disagree": 0}, "on_each_pair's_order": {"agree": 5, "disagree": 0, "too_close_to_tell": 1}, "mean_difference": 0.312, "mean_absolute_difference_as_percent_of_the_mean_size": 4.1, "mean_absolute_difference_in_changes_between_members_as_percent_of_their_mean_size": 12.7}, "CCSD(T) against ωB97M-V": {"on_each_member's_sign": {"agree": 4, "disagree": 0}, "on_each_pair's_order": {"agree": 5, "disagree": 0, "too_close_to_tell": 1}, "mean_difference": 0.0775, "mean_absolute_difference_as_percent_of_the_mean_size": 1.0, "mean_absolute_difference_in_changes_between_members_as_percent_of_their_mean_size": 16.6}}}]}